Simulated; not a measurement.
{"step": "SiHCl3* → SiHCl2* + Cl*", "face": "W(110)", "about": "Part of a network of reactions for the thermal atomic layer deposition of W on itself. The slab was cut from the crystal at rev-vdW-DF2's lattice (a = 3.172 Å), and is 6.7 Å thick, with its lowest 50% of atoms held. In rev-vdW-DF2's tests of this slab with Cl, CO and an adatom, a finer k-mesh than the energies' moved an energy of adsorption by up to 0.04 eV (2.1%), a wider cell (where the site was the same) by 0.010 eV (0.5%), and more held layers by 0.02 eV (0.8%), where the percentages are of those energies' mean size.", "method": "Plane-wave PAW DFT in our DFT code. rev-vdW-DF2 made the structures and vibrations, from starts that learned potentials proposed, and r²SCAN+rVV10, optB88-vdW and RPBE are single points on those structures. optB88-vdW is close kin to rev-vdW-DF2, so their agreement shows little, and RPBE has no dispersion, so it binds large fragments too weakly. A star marks what is adsorbed. Each fragment is alone in its cell on a clean face, where a film that grows is crowded and rough. Energies are electronic, with no zero-point energy unless they say so. The slab is W64, with its lowest 32 atoms held, in a cell of 1.14 nm² by 25 Å, with a dipole correction. Its k-mesh is 3×3 for structures and 3×3 for energies, which are extrapolated from a Gaussian smearing of 0.2 eV. Each energy had a search for lower electronic states. rev-vdW-DF2's also tested for a magnet, and the other methods have spin only where it found one. Wavenumbers are with the slab held still, so by the reduced mass the stretch of a bond to one of its atoms is too low, by up to about half where that atom is much the lighter. Reactants and products are each at their lowest found, and apart, from runs that aren't among those timed here. For a metal complex that any cycle doses, a whole silane, H2, O2, O3 and N2O, that is only among the forms in which it lands from the gas. Free molecules and solids were relaxed in rev-vdW-DF2 too, in cells and meshes of their own, and each method has one cutoff for them and the slab. Atoms count as bonded within 1.22 times the sum of their covalent radii plus 0.1 Å, and hollows of different stacking aren't told apart.", "search": "The learned potential PET-MAD began 18 scans and 40 guesses with the bonds half made, and refined the lowest, which it also tried at 24 other places. Another learned potential climbed from 32 copies of the lowest tops. DFT tried 1 of the lowest paths, and a lower one may exist. Moves between sites and conformers are taken to be faster than the step. One calculator jumped between all these structures, which is the likely cause of any warning on its trajectory's energy.", "known_errors": ["Against 15 barriers of small molecules on Ru, Rh, Ir and NiAl, derived from measurements (three are those of functionals that match molecular beams, one of them RPBE), the mean absolute error was 0.41 eV (46% of the mean size) in rev-vdW-DF2, 0.50 (55%) in r²SCAN+rVV10, 0.35 (39%) in optB88-vdW and 0.16 (18%) in RPBE. On average rev-vdW-DF2 put the 7 from the gas 0.56 eV (77%) too low, the 5 splittings on the surface 0.29 eV (31%) too low and the 3 recombinations 0.28 eV (22%) too high. In rev-vdW-DF2, 29 differences between them of over 0.2 eV (0.87 on average) were 58% off, and 86% had the right sign. So rev-vdW-DF2 missed our pass mark (0.2 eV and 25%, with differences under 50% off and 85% right in sign). RPBE met it. Trends between faces are barely tested. No measured case had a halogen, a precursor or a large ligand, or was on Mo or a silicide.", "A random 162 steps were searched again on PET-MAD alone, about three times as hard and from another seed. In rev-vdW-DF2 its top was over 0.1 eV lower (about 14% of a typical barrier) in 24, and that much higher in 11. Only 10 of the lower ones were converged saddles that lead to the products, and those were at most 0.5 eV lower.", "As a test of the program alone, VASP made r²SCAN+rVV10 single points on the same structures for 1099 steps of smaller fragments without spin. Its barriers differed from our DFT code's by a mean 0.004 eV (0.6% of their mean size), and by at most 0.03."], "outcome": "The top is a saddle that was converged on DFT's forces, with a negative curvature along its mode. DFT relaxations from its two sides gave the structures before and after it. Those could stop at 0.05 eV/Å, so either may be a shelf and no true minimum. The saddle's mode hardly changes the reacting Cl–Si distance, so it's mainly another motion, such as a turn, a slide or an approach to the slab.", "top_above_the_reactants_eV": {"rev-vdW-DF2": 0.06, "r²SCAN+rVV10": 0.07, "optB88-vdW": 0.1, "RPBE": 0.13, "range": "0.07 eV, of values near zero (0.04 eV without RPBE)"}, "top_above_the_free_molecule_eV": {"rev-vdW-DF2": -0.5, "r²SCAN+rVV10": -0.65, "optB88-vdW": -0.49, "RPBE": 0.73, "range": "1.38 eV, 233% of their mean size (0.16 eV without RPBE)", "signs": "differ, but only by RPBE's"}, "reaction_energy_eV": {"rev-vdW-DF2": -2.84, "r²SCAN+rVV10": -3.08, "optB88-vdW": -2.68, "RPBE": -2.8, "range": "0.40 eV, 14% of their mean size (0.40 eV without RPBE)", "signs": "agree"}, "rates": {"about": "By transition-state theory, at kT/h over the highest in free energy of the top and the two sides, with no tunnelling, diffusion or count of equivalent paths. Where two fragments meet, a constant is per site, and is to be multiplied by both coverages. The adsorbate's atoms vibrate harmonically on a rigid slab, with imaginary modes and those under 50 cm⁻¹ raised to that, which understates the entropy of what is loosely bound.", "°C": [200, 300, 400], "forward": {"rev-vdW-DF2_zero_point_change_to_the_top_eV": -0.01, "rev-vdW-DF2_prefactor_over_the_top_at_300_°C_per_s": "1.6e+12", "log10_rate_constant_per_s": {"rev-vdW-DF2": [11.6, 11.7, 11.8], "r²SCAN+rVV10": [11.5, 11.7, 11.8], "optB88-vdW": [11.2, 11.4, 11.5], "RPBE": [10.9, 11.1, 11.3], "range": [0.7, 0.6, 0.5], "range_without_RPBE": [0.4, 0.3, 0.3]}}, "backward": {"rev-vdW-DF2_zero_point_change_to_the_top_eV": 0.02, "rev-vdW-DF2_prefactor_over_the_top_at_300_°C_per_s": "1.4e+13", "log10_rate_constant_per_s": {"rev-vdW-DF2": [-18.0, -12.5, -8.7], "r²SCAN+rVV10": [-20.6, -14.7, -10.5], "optB88-vdW": [-16.6, -11.4, -7.8], "RPBE": [-18.3, -12.8, -8.9], "range": [4.0, 3.3, 2.7], "range_without_RPBE": [4.0, 3.3, 2.7]}}, "from_the_gas": {"about": "Of an ideal gas that is trapped at every collision, and then either leaves or takes this step, on 15 sites a nm².", "collisions_per_site_and_s_at_10_Pa": [6900.0, 6300.0, 5800.0], "log10_chance_per_collision": {"rev-vdW-DF2": [-0.1, -0.2, -0.5], "r²SCAN+rVV10": [0.0, 0.0, -0.1], "optB88-vdW": [-0.1, -0.3, -0.6], "RPBE": [-12.2, -10.7, -9.5], "range": [12.2, 10.7, 9.4], "range_without_RPBE": [0.1, 0.3, 0.5]}}}, "in_rev-vdW-DF2": {"apart": {"SiHCl3*": "Cl to 1 W (×3)", "Cl*": "Cl to 3 W", "SiHCl2*": "Si to 3 W; H to 1 W; Cl to 1 W"}, "along_the_path": {"before": {"eV_against_the_top_on_the_structures_mesh": -0.06, "parting_Cl1–Si2_Å": 2.06, "bonded": "Cl to 1 W (×3)"}, "top": {"eV_against_the_top_on_the_structures_mesh": 0.0, "parting_Cl1–Si2_Å": 2.08, "bonded": "Cl to 1 W (×3)"}, "after": {"eV_against_the_top_on_the_structures_mesh": -2.29, "parting_Cl1–Si2_Å": 3.2, "bonded": "Cl to 3 W; Si to 3 W; Cl to 1 W (×2)"}}, "at_the_top": {"bonds_to_the_slab_Å": {"Cl1–W(s)": [2.79], "Cl4–W(s)": [2.69], "Cl5–W(s)": [2.69]}, "own_bonds_Å": {"Cl1–Si2": 2.08, "Si2–H3": 1.48, "Si2–Cl4": 2.09, "Si2–Cl5": 2.09}, "bader_charge_e": -0.21, "bader_charges_e": {"Cl1": -0.75, "Si2": 2.65, "H3": -0.61, "Cl4": -0.75, "Cl5": -0.75}, "work_function_eV": {"clean": 5.02, "with_it": 4.18}, "d_band_centre_of_the_bonded_atoms_when_clean_eV": 0.0, "largest_move_of_a_slab_atom_Å": 0.06, "wavenumbers_cm-1": "153i 53 57 61 95 114 120 129 141 363 508 515 762 768 2194", "structure_Å": "Cl1 0.00 0.00 2.77; Si2 1.66 -1.17 3.21; H3 1.68 -1.19 4.69; Cl4 3.50 -0.31 2.74; Cl5 1.46 -3.19 2.74; W(s) 0.48 -0.34 0.04; W(s) 3.23 -0.32 0.06; W(s) 1.38 -2.94 0.06"}}, "notes": ["SiHCl3* is taken as it lands from the gas, with no full bond from its Si to the slab. A form with one may be much lower, and may be the one in which it lands on another face.", "In RPBE the reactant lies above the free molecule at this structure, so that method's rates here mean little."], "doubts": ["Some of these results are doubtful; see the notes after them."], "notes_on_the_results": {"doubts": ["On PET-MAD the molecule broke as it landed in 46 of 112 tries, so it probably also has a faster way to split than this one."]}, "run_times": ["a search for a fragment's poses with the learned potential PET-MAD (69 atoms): 321 s on 16 vCPUs (AMD EPYC).", "a search for a step's saddles with the learned potential PET-MAD (69 atoms): 1,340 s on 16 vCPUs (AMD EPYC).", "rev-vdW-DF2 search for a saddle and its ends in our DFT code, with the learned potential PET-MAD choosing the steps (69 atoms): 1,826 s on 16 vCPUs (Intel Xeon).", "rev-vdW-DF2 relaxation of a slab in our DFT code (64 atoms): 78 s on 16 vCPUs (Intel Xeon).", "rev-vdW-DF2 single point on a slab in our DFT code, with a search for lower electronic states, 3 runs (64 to 69 atoms): 122 to 322 s each on 16 vCPUs (AMD EPYC, Intel Xeon).", "r²SCAN+rVV10 single point on a slab in our DFT code, with a search for lower electronic states, 2 runs (64 to 69 atoms): 127 to 151 s each on 16 vCPUs (AMD EPYC).", "optB88-vdW single point on a slab in our DFT code, with a search for lower electronic states, 2 runs (64 to 69 atoms): 45 to 192 s each on 16 vCPUs (AMD EPYC, Intel Xeon).", "RPBE single point on a slab in our DFT code, with a search for lower electronic states, 2 runs (64 to 69 atoms): 29 to 144 s each on 16 vCPUs (AMD EPYC, Intel Xeon).", "searches for saddles and their ends with a learned potential, and not DFT (69 atoms): 15 s on one shared H100.", "rev-vdW-DF2 force constants of an adsorbate by finite differences in our DFT code (69 atoms): 2,408 s on 16 vCPUs (Intel Xeon)."]}